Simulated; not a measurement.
{"formula": "Sc2ZnAl3", "space_group": "Pmm2", "property": "plasma frequency and Fermi velocity", "method": {"name": "r²SCAN", "program": "The DFT code and BoltzTraP2 26.3.1", "known_error": "In our tests on 28 metals, its plasma frequencies missed the measured ones by 13% in the median and were mostly too high, most of all in the magnets Fe and FeSn, at 1.7 and 2.6 times the measured."}, "notes": ["BoltzTraP2 interpolated the bands from 318 irreducible k-points. The sums over the Fermi surface are at 300 K, without spin–orbit coupling. The plasma frequency is Drude's, unscreened. All electrons are taken to have one mean free path λ, which isn't calculated. Correlations that make electrons heavier are left out."], "structure": {"cell": {"a": 3.198, "b": 4.416, "c": 7.624}, "sites": [["Sc", "1a", 0, 0, 0], ["Sc", "1b", 0, 0.5, 0.4971], ["Zn", "1c", 0.5, 0, 0.667], ["Al", "1c", 0.5, 0, 0.3379], ["Al", "1d", 0.5, 0.5, 0.1648], ["Al", "1d", 0.5, 0.5, 0.8264]], "relaxed_in": "r²SCAN", "starting_structure": "a calculated one from the Alexandria database"}, "values": {"plasma_frequency_eV": 4.32, "rms_fermi_velocity_1e5_m_per_s": 5.62, "resistivity_times_mean_free_path_1e-16_ohm_m2": 15.6, "lowest_plasma_frequency_eV": 3.84, "highest_plasma_frequency_eV": 5.03, "resistivity_times_mean_free_path_along_best_axis_1e-16_ohm_m2": 11.5, "resistivity_times_mean_free_path_along_worst_axis_1e-16_ohm_m2": 20.7}, "ground_state": {"method": "r²SCAN", "program": "dft", "energy_above_hull_meV_per_atom": 11, "magnetic_order": "none"}, "notes_on_the_results": {"notes": ["The plasma frequency is 5.03 eV along a, 3.98 along b and 3.84 along c, with a root mean square of 4.32. On their own k-mesh, these sums have 0.41 states per eV and atom at the Fermi level.", "The resistivity times λ is 11.5 × 10⁻¹⁶ Ω m² along a, 17.6 along b and 20.7 along c, with a harmonic mean of 15.6.", "The remaining notes are on the crystal's structure and ground state.", "Another structure of this formula, one built by analogy with a form of Zr₂ZnAl₃, in space group R-3m, lies 10 meV per atom below the crystal."]}, "run_times": {"this_property": ["r²SCAN single point with band energies (6 atoms, 420 k-points, bands at 135 k-points): 24 s on 4 vCPUs (Intel Xeon).", "r²SCAN single point with band energies, 2 runs (6 atoms, 420 k-points): 4 s (bands at 318 k-points) and 5 s (bands at 320 k-points) on 16 vCPUs (AMD EPYC).", "BoltzTraP2, band interpolation and Boltzmann transport, 2 runs (6 atoms, 5 bands): 6 s (135 irreducible k-points) and 6 s (318 irreducible k-points) on 4 vCPUs (AMD EPYC).", "Together these used 4.8 vCPU-minutes."]}}